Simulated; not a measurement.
{"formula": "TiAl3", "space_group": "I4/mmm", "property": "electric field gradients and quadrupole couplings", "method": {"name": "r²SCAN", "program": "dft", "known_error": "In our tests on 74 crystals, 83 quadrupole couplings of various elements lay typically 10% from the measured ones, and within 25% four times in five, though small ones can be far off."}, "notes": ["The gradients are for atoms at rest. Vzz is the tensor's principal value of largest size. A coupling is the size of eQVzz/h, for the isotope's tabulated quadrupole moment Q (Stone, IAEA, INDC(NDS)-0833, 2021). A site's number counts its element's sites in the structure's order.", "The remaining notes are on the crystal's structure and ground state.", "A crystal with this formula and space group has been made, but this one began from another, predicted structure, and needn't have the same arrangement of atoms."], "caution": "Some of these results are doubtful; see the notes after them.", "structure": {"cell": {"a": 3.876, "c": 16.557}, "sites": [["Ti", "4e", 0, 0, 0.1192], ["Al", "4c", 0, 0.5, 0], ["Al", "4d", 0, 0.5, 0.25], ["Al", "4e", 0, 0, 0.375]], "relaxed_in": "r²SCAN", "starting_structure": "a calculated one from the Alexandria database"}, "values": {"sites": {"Ti": {"Vzz_1e21_V_per_m2": -1.02, "asymmetry": 0.0, "isotope": "49Ti", "quadrupole_coupling_size_MHz": 6.09, "highest_NQR_line_MHz": 1.3}, "Al1": {"Vzz_1e21_V_per_m2": 2.07, "asymmetry": 0.01, "Vzz_axis": "at right angles to c", "isotope": "27Al", "quadrupole_coupling_size_MHz": 7.36, "highest_NQR_line_MHz": 2.21}, "Al2": {"Vzz_1e21_V_per_m2": -0.75, "asymmetry": 0.0, "Vzz_axis": "along c", "isotope": "27Al", "quadrupole_coupling_size_MHz": 2.67, "highest_NQR_line_MHz": 0.8}, "Al3": {"Vzz_1e21_V_per_m2": 2.68, "asymmetry": 0.0, "Vzz_axis": "along c", "isotope": "27Al", "quadrupole_coupling_size_MHz": 9.51, "highest_NQR_line_MHz": 2.85}}}, "ground_state": {"method": "r²SCAN", "program": "dft", "energy_above_hull_meV_per_atom": 0, "magnetic_order": "none"}, "notes_on_the_results": {"notes": ["By Löwdin's projections, Al1's p orbital along the axis of Vzz holds 0.67 electrons, and the two across it 0.82 each on average; Al2's p orbital along the axis of Vzz holds 0.83 electrons, and the two across it 0.73 each on average; Al3's p orbital along the axis of Vzz holds 0.61 electrons, and the two across it 0.79 each on average. These counts move charge from anions to cations, so they compare only between sites with like neighbours, and to about 0.03 electron. In our tests an imbalance of under 0.2 electron followed the gradient poorly.", "At Ti, a coarser mesh of k-points may change the gradient by up to a quarter, or by 0.04 × 10²¹ V/m² where it is small."]}, "run_times": {"this_property": ["r²SCAN single point with electric field gradients (8 atoms, 3,087 k-points): 5 s on 16 vCPUs (AMD EPYC).", "r²SCAN single point with electric field gradients (8 atoms, 1,600 k-points): 9 s on 4 vCPUs (AMD EPYC).", "r²SCAN single point (8 atoms, 675 k-points): 9 s on 4 vCPUs (AMD EPYC).", "Together these used 2.5 vCPU-minutes."]}}